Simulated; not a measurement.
{"material": "amorphous SiO₂/largely crystalline HfO₂ with an oxide layer of 50% Mo and 50% Zr", "family": "dipole layers between amorphous silica and largely crystalline hafnia", "design": {"dopant": "Zr", "codopant": "Mo", "share": 50}, "added_cations_1e14_per_cm2": {"Mo": 3.63, "Zr": 3.63}, "method": "Learned potentials made this structure. NEP89 quenched the two films, and PET-MAD relaxed them, and then, with every mass set to 25 u, melted the middle of the stack at 5000 K, held it at 3200 K for 4.5 ps, cooled it to 1400 K in 9 ps and then to 100 K, and relaxed it. r²SCAN at 500 eV (PAW, Γ point, dipole correction) then relaxed it for up to 12 steps, towards 0.12 eV/Å. Atoms tagged 0 stayed where the potentials put them, and those tagged 2 moved as one body. The undoped stacks' and crystalline oxides' values were calculated beforehand in the DFT code, with the same PAW files. A threshold shift is the vacuum step of a blank, which is the same stack with a layer of HfO₂, less this stack's.", "check_against_measurements": "This method missed its check: for six elements, differences between mean shifts were 0.32 V off, where 0.25 was allowed and predicting no change gives 0.44. That supports a large change's direction, and not its size. The other quantities are unchecked. No measured shift was compared for Mo. No measured shift was compared for Zr.", "limits": "There is no silicon channel, gate metal or fixed charge, and the layer was put at the interface by hand. The potentials have no explicit long-range electrostatics. PET-MAD's energies favour large dipoles more than r²SCAN's do, so it probably exaggerates differences between layers. The slab's free faces can set its gap. The melt's height is fixed by an assumed volume for each oxide, which the added thickness mostly repeats.", "note": "This is one small glass. Its step scatters from glass to glass by 0.6 to 1.2 V, depending on the layer, so only the mean of many is a prediction. A state's shares are as the DFT code divides it among the atoms, and another division would give other shares.", "zero_of_the_shifts": "The blank only adds HfO₂ to HfO₂, which should shift nothing, yet its vacuum step lies 0.26 ± 0.05 V from that of the stack with no layer, for an unknown cause. So the zero of these shifts is unsure by about that much, and those from the blank were mostly more negative than the measured ones. This layer's mean shift is negative from the blank and positive from the stack with no layer, so the calculation doesn't show which way it moves a threshold.", "threshold_shift_of_all_cells_V": {"mean": -0.153, "standard_error": 0.071, "cells": 123, "mean_from_the_stack_with_no_layer": 0.115}, "r2SCAN": {"vacuum_step_hafnia_less_silica_eV": 0.482, "slab_gap_eV": 0.801, "highest_filled_state_shares": {"O": 0.95, "Si": 0.0, "Hf": 0.05, "Mo": 0.0, "Zr": 0.0}, "lowest_empty_state_shares": {"O": 0.38, "Si": 0.03, "Hf": 0.0, "Mo": 0.59, "Zr": 0.0}, "threshold_shift_V": -1.498, "largest_force_left_eV_per_angstrom": 0.079, "dopants": {"Mo": {"effective_coordination_number": 3.69, "oxygen_bond_angstrom": 1.771, "share_of_its_oxygens_on_Si": 0.25, "share_of_its_oxygens_on_Hf": 0.25}, "Zr": {"effective_coordination_number": 5.64, "oxygen_bond_angstrom": 2.103, "share_of_its_oxygens_on_Si": 0.25, "share_of_its_oxygens_on_Hf": 0.65}}, "Si_O_Si_bridges": 42, "oxygens_on_one_Si": 12, "O_O_bonds": 0}, "structure_from_the_learned_potentials": {"cell_angstrom": [10.5, 10.5, 30.0], "elements": "O Si O O O Si Si Si Si O O Si O O O O Si O O O O O O Si O Si O O O O O Si O O O O Si O O Si O O Si O Si Si O O O Si Si Si Si O Si Si O Si O O O Si Si O O O O O O O O O O Hf O O O Hf Hf Hf O O O Hf O O O O Hf Hf Hf Hf O Hf Hf O O O O O Hf Hf O O O Hf Hf Hf O O O O O O O Hf O O O O O O O Hf O O Hf Hf Hf O O Hf O O O O Hf O O O O O O Hf O O Mo O O Zr Mo O Zr Mo O Zr Zr O O O O O O O O O O O O O Mo O", "tags": "1001110111111100000110001101011101111010101110000101000111010000011100012222111221212111111121221122212122212222111211122112121221112211221122121111111111111111111111111111", "positions_angstrom": [[4.271, 9.874, 12.792], [4.524, 10.298, 5.796], [1.972, 4.996, 6.342], [4.036, 10.16, 10.241], [2.122, 5.327, 10.591], [5.777, 4.006, 14.553], [3.104, 3.962, 6.912], [0.667, 4.984, 14.272], [5.07, 9.566, 11.46], [0.878, 8.843, 10.072], [0.773, 6.038, 15.499], [0.539, 9.776, 11.345], [2.655, 1.137, 13.962], [7.069, 4.443, 10.809], [4.598, 0.019, 7.434], [3.506, 0.895, 5.132], [0.924, 6.164, 6.807], [7.426, 4.479, 6.189], [9.435, 8.549, 8.506], [0.87, 5.814, 12.859], [6.55, 10.249, 11.471], [1.912, 10.171, 6.737], [0.801, 6.593, 8.376], [9.848, 1.529, 6.14], [1.79, 3.86, 14.281], [8.576, 4.278, 15.561], [3.828, 8.836, 5.572], [6.197, 2.081, 10.624], [4.62, 3.964, 6.245], [9.676, 4.322, 14.336], [4.415, 6.367, 9.736], [0.039, 7.633, 9.353], [3.237, 8.404, 8.09], [4.544, 3.416, 15.453], [5.681, 3.64, 12.949], [5.582, 5.55, 15.115], [2.826, 10.127, 13.496], [7.57, 10.186, 7.389], [8.39, 1.756, 11.805], [2.565, 8.672, 6.616], [0.414, 0.887, 10.835], [9.697, 3.078, 6.547], [5.817, 3.521, 11.339], [5.484, 7.996, 11.314], [5.66, 7.376, 9.805], [2.15, 1.126, 6.015], [9.974, 0.565, 7.453], [9.91, 5.659, 6.423], [6.497, 2.114, 6.776], [3.552, 5.035, 9.882], [7.138, 0.727, 6.205], [7.346, 0.943, 10.777], [8.919, 4.444, 6.895], [8.658, 4.427, 8.513], [4.135, 9.626, 8.718], [7.267, 4.94, 9.276], [5.533, 8.683, 8.877], [0.693, 5.474, 11.31], [6.092, 4.233, 8.391], [1.71, 9.713, 12.386], [2.488, 2.455, 6.911], [8.942, 10.105, 8.271], [6.124, 3.7, 6.848], [1.508, 7.546, 6.133], [8.492, 1.073, 5.361], [7.02, 6.556, 9.375], [8.384, 0.38, 9.646], [10.219, 6.568, 10.567], [3.309, 4.565, 8.377], [6.03, 0.002, 5.26], [0.724, 1.404, 5.283], [4.369, 3.945, 10.753], [3.759, 2.79, 23.05], [5.509, 3.907, 23.331], [0.262, 5.317, 22.849], [5.502, 5.278, 24.8], [5.281, 6.394, 20.435], [7.228, 0.232, 20.794], [9.317, 8.192, 19.171], [7.262, 1.324, 24.44], [7.26, 0.067, 22.858], [8.875, 0.919, 17.734], [2.008, 0.027, 24.812], [7.157, 5.104, 20.568], [7.256, 8.041, 23.041], [9.066, 9.415, 21.139], [1.894, 9.746, 21.245], [6.263, 1.297, 17.723], [1.186, 5.528, 17.703], [3.806, 10.166, 20.716], [9.155, 2.83, 18.733], [1.666, 0.763, 18.035], [3.747, 5.318, 22.849], [0.078, 0.299, 20.711], [9.013, 3.905, 23.334], [9.006, 5.28, 24.801], [0.208, 9.781, 18.991], [0.503, 1.833, 19.365], [9.014, 0.028, 24.81], [5.51, 0.028, 24.814], [5.507, 9.158, 23.341], [3.811, 5.037, 20.547], [3.756, 0.066, 22.857], [0.185, 7.419, 17.633], [0.262, 2.79, 23.052], [3.753, 6.569, 24.434], [2.01, 3.908, 23.337], [2.579, 2.464, 15.485], [0.261, 0.068, 22.853], [0.255, 8.042, 23.044], [5.513, 2.47, 24.86], [2.002, 7.721, 24.864], [9.041, 4.376, 21.199], [1.042, 1.607, 16.421], [8.756, 1.472, 20.47], [3.76, 1.321, 24.44], [5.464, 3.98, 21.212], [10.408, 4.491, 18.873], [3.449, 1.653, 17.25], [2.012, 2.47, 24.868], [5.507, 7.718, 24.862], [2.2, 5.797, 19.398], [7.707, 6.872, 19.639], [7.254, 6.571, 24.43], [2.414, 4.204, 16.879], [7.252, 5.316, 22.845], [5.805, 7.993, 19.304], [9.007, 9.158, 23.337], [0.261, 1.319, 24.441], [5.675, 9.209, 21.249], [3.088, 1.143, 19.574], [0.377, 5.228, 20.73], [7.263, 2.792, 23.047], [9.003, 7.72, 24.861], [10.358, 7.046, 20.355], [4.42, 4.182, 18.677], [2.005, 9.158, 23.338], [3.755, 8.041, 23.05], [10.233, 8.55, 14.74], [5.477, 1.125, 20.366], [2.006, 5.278, 24.811], [9.01, 2.471, 24.867], [7.417, 8.438, 14.243], [0.255, 6.572, 24.434], [7.253, 3.518, 14.978], [2.855, 6.783, 16.767], [10.136, 2.222, 11.815], [8.062, 8.568, 17.086], [3.97, 8.729, 19.417], [4.735, 2.144, 18.718], [8.989, 8.343, 13.484], [2.599, 9.011, 14.664], [1.314, 8.013, 16.047], [7.476, 0.001, 17.175], [9.145, 3.495, 16.826], [4.219, 5.262, 16.797], [6.82, 7.236, 16.043], [0.088, 1.899, 13.367], [8.975, 6.764, 12.934], [8.175, 5.826, 15.909], [2.062, 4.134, 21.277], [10.495, 3.929, 11.233], [5.632, 6.627, 17.618], [7.475, 0.228, 15.506], [5.557, 9.3, 17.432], [7.373, 9.51, 19.218], [9.586, 9.444, 12.017], [4.953, 8.025, 15.245], [2.474, 9.5, 17.098], [7.424, 3.745, 19.169], [4.215, 9.332, 16.184], [4.635, 0.234, 15.366]]}, "structure_after_r2SCAN": {"cell_angstrom": [10.5, 10.5, 30.0], "elements": "O Si O O O Si Si Si Si O O Si O O O O Si O O O O O O Si O Si O O O O O Si O O O O Si O O Si O O Si O Si Si O O O Si Si Si Si O Si Si O Si O O O Si Si O O O O O O O O O O Hf O O O Hf Hf Hf O O O Hf O O O O Hf Hf Hf Hf O Hf Hf O O O O O Hf Hf O O O Hf Hf Hf O O O O O O O Hf O O O O O O O Hf O O Hf Hf Hf O O Hf O O O O Hf O O O O O O Hf O O Mo O O Zr Mo O Zr Mo O Zr Zr O O O O O O O O O O O O O Mo O", "tags": "1001110111111100000110001101011101111010101110000101000111010000011100012222111221212111111121221122212122212222111211122112121221112211221122121111111111111111111111111111", "positions_angstrom": [[4.432, 9.841, 12.761], [4.524, 10.298, 5.796], [1.972, 4.996, 6.342], [4.106, 10.163, 10.232], [2.196, 5.32, 10.569], [6.089, 3.958, 14.536], [3.104, 3.962, 6.912], [0.975, 4.9, 14.259], [5.186, 9.559, 11.417], [0.928, 8.888, 10.029], [1.113, 5.9, 15.515], [0.665, 9.782, 11.361], [2.847, 1.071, 13.96], [7.112, 4.505, 10.789], [4.598, 0.019, 7.434], [3.506, 0.895, 5.132], [0.924, 6.164, 6.807], [7.426, 4.479, 6.189], [9.435, 8.549, 8.506], [1.099, 5.805, 12.876], [6.652, 10.256, 11.416], [1.912, 10.171, 6.737], [0.801, 6.593, 8.376], [9.848, 1.529, 6.14], [2.083, 3.761, 14.211], [8.886, 4.228, 15.539], [3.828, 8.836, 5.572], [6.321, 2.115, 10.6], [4.62, 3.964, 6.245], [9.97, 4.266, 14.29], [4.481, 6.35, 9.703], [0.076, 7.651, 9.37], [3.237, 8.404, 8.09], [4.895, 3.338, 15.452], [5.866, 3.611, 12.938], [5.911, 5.494, 15.092], [2.998, 10.07, 13.483], [7.57, 10.186, 7.389], [8.501, 1.73, 11.845], [2.565, 8.672, 6.616], [0.511, 0.91, 10.914], [9.697, 3.078, 6.547], [5.911, 3.534, 11.336], [5.598, 7.996, 11.243], [5.71, 7.378, 9.74], [2.15, 1.126, 6.015], [9.974, 0.565, 7.453], [9.91, 5.659, 6.423], [6.497, 2.114, 6.776], [3.619, 5.02, 9.881], [7.138, 0.727, 6.205], [7.454, 0.975, 10.79], [8.919, 4.444, 6.895], [8.658, 4.427, 8.513], [4.135, 9.626, 8.718], [7.278, 4.96, 9.252], [5.535, 8.671, 8.806], [0.799, 5.464, 11.348], [6.092, 4.233, 8.391], [1.88, 9.682, 12.345], [2.488, 2.455, 6.911], [8.942, 10.105, 8.271], [6.124, 3.7, 6.848], [1.508, 7.546, 6.133], [8.492, 1.073, 5.361], [7.067, 6.575, 9.28], [8.462, 0.418, 9.633], [10.338, 6.58, 10.599], [3.309, 4.565, 8.377], [6.03, 0.002, 5.26], [0.724, 1.404, 5.283], [4.451, 3.94, 10.754], [4.278, 2.69, 23.003], [6.028, 3.806, 23.284], [0.782, 5.216, 22.802], [6.022, 5.177, 24.753], [5.749, 6.313, 20.395], [7.728, 0.115, 20.737], [9.792, 8.082, 19.155], [7.781, 1.223, 24.394], [7.779, -0.034, 22.812], [9.356, 0.814, 17.708], [2.527, -0.073, 24.766], [7.662, 4.993, 20.535], [7.776, 7.94, 22.995], [9.564, 9.299, 21.082], [2.414, 9.644, 21.178], [6.718, 1.126, 17.579], [1.582, 5.431, 17.698], [4.312, 10.098, 20.664], [9.624, 2.697, 18.694], [2.133, 0.655, 18.028], [4.267, 5.217, 22.803], [0.577, 0.181, 20.68], [9.532, 3.805, 23.287], [9.525, 5.18, 24.754], [0.715, 9.674, 18.952], [1.004, 1.72, 19.367], [9.534, -0.073, 24.764], [6.029, -0.072, 24.767], [6.026, 9.058, 23.294], [4.314, 4.918, 20.508], [4.275, -0.034, 22.81], [0.589, 7.321, 17.608], [0.781, 2.69, 23.005], [4.272, 6.468, 24.388], [2.529, 3.807, 23.291], [2.913, 2.409, 15.495], [0.78, -0.032, 22.806], [0.775, 7.942, 22.998], [6.032, 2.37, 24.814], [2.521, 7.62, 24.818], [9.542, 4.267, 21.157], [1.422, 1.554, 16.468], [9.243, 1.356, 20.418], [4.28, 1.221, 24.394], [5.972, 3.89, 21.155], [10.875, 4.341, 18.85], [3.889, 1.508, 17.165], [2.531, 2.37, 24.821], [6.026, 7.618, 24.816], [2.689, 5.682, 19.327], [8.184, 6.761, 19.572], [7.774, 6.47, 24.383], [2.798, 4.1, 16.851], [7.771, 5.216, 22.798], [6.285, 7.901, 19.285], [9.527, 9.058, 23.29], [0.781, 1.219, 24.394], [6.173, 9.1, 21.187], [3.593, 1.072, 19.522], [0.874, 5.103, 20.702], [7.783, 2.691, 23.0], [9.522, 7.62, 24.815], [10.842, 6.914, 20.301], [4.88, 4.048, 18.618], [2.524, 9.058, 23.291], [4.274, 7.941, 23.004], [10.547, 8.336, 14.663], [5.996, 1.026, 20.264], [2.525, 5.178, 24.764], [9.53, 2.371, 24.821], [7.662, 8.378, 14.242], [0.774, 6.472, 24.388], [7.58, 3.47, 14.892], [3.221, 6.677, 16.702], [10.246, 2.213, 11.952], [8.538, 8.482, 16.971], [4.506, 8.758, 19.261], [5.236, 2.011, 18.608], [9.228, 8.216, 13.49], [2.848, 8.919, 14.604], [1.687, 7.88, 16.002], [8.001, -0.117, 17.053], [9.475, 3.433, 16.784], [4.593, 5.17, 16.798], [7.119, 7.2, 16.028], [0.197, 1.813, 13.484], [9.128, 6.656, 12.881], [8.487, 5.777, 15.879], [2.574, 4.034, 21.228], [10.62, 3.911, 11.312], [6.001, 6.534, 17.602], [8.104, 0.179, 15.391], [6.128, 9.13, 17.199], [7.854, 9.4, 19.146], [9.74, 9.378, 12.031], [5.2, 7.9, 15.167], [2.888, 9.39, 17.022], [7.909, 3.62, 19.15], [4.616, 9.249, 16.141], [4.99, 0.115, 15.24]]}, "run_times": ["melt and quench of 2 cells with the learned potential PET-MAD, 64 runs (172 atoms): 2,144 to 6,633 s each on 4 vCPUs (AMD EPYC, Intel Xeon).", "r²SCAN relaxation, 127 runs (172 atoms): 118 to 975 s each on 16 vCPUs (AMD EPYC, Intel Xeon).", "HSE06 single point, 4 runs (172 atoms): 532 to 841 s each on 16 vCPUs (AMD EPYC)."]}